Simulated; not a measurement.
{"property": "hyperfine couplings of a paramagnetic defect, as ESR and ENDOR would see them", "host": "wurtzite AlN", "formula": "AlN", "defect": "C on a site of N next to Ca on a site of Al", "symbol": "C_N–Ca_Al", "charge": -1, "spin_S": "1/2", "method": "Every coupling is calculated by DFT, and not measured, in the plane-wave PAW program VASP 6.6.1 (a patched build), with the tensors as in Szász, Hornos, Marsman and Gali (Phys. Rev. B 88, 075202). Each is under its method's name: the screened hybrid HSE06; DD-PBE0, an unscreened hybrid with a share of 1/ε∞ = 0.236 of exact exchange (with ε∞ from r²SCAN in our DFT code); the meta-GGA r²SCAN; or the GGA PBEsol. With less exact exchange a trapped carrier tends to spread further. The cell has 160 sites, on r²SCAN's lattice from our DFT code, with the Γ point alone, a cutoff of 400 eV and the PAW files Al_GW, C, Ca_sv_GW and N. The starting structure and the spin came from an earlier search over sites, shapes and spins, in r²SCAN and HSE06 in our DFT code. HSE06 relaxed it at that spin, aiming at forces under 0.05 eV/Å. Each method was then made self-consistent at that one structure and spin, from HSE06's orbitals. To show the one k-point's error, which is probably smaller in the hybrids, PBEsol was also run on a 2×2×2 Monkhorst–Pack mesh. The contact term includes VASP's perturbative term for the core's polarisation at C and N, which VASP finds with a GGA's potential in every method. It leaves out the frozen core's polarisation at Al and Ca. The calculation is scalar-relativistic, with no spin–orbit coupling, and so has no g shift and no orbital term. It has no vibrations either. Nuclear spins, moments and abundances are from EasySpin's table, after Stone (IAEA INDC(NDS)-0658 and 0650).", "lab_check": "For nuclei other than transition-metal guests' own, the method passed its check against 73 measured couplings of 45 centres: HSE06's median error in a coupling's size was 7%, with 65 within 30%. DD-PBE0's was 7%, r²SCAN's 10% and PBEsol's 19%. HSE06's median error in 16 measured quadrupole couplings' sizes was 8%, and 58 of 71 centres had the point group of their source's model. Signs weren't checked, and many of the measured values were read from abstracts or from others' tables. Another 8 measured centres have no finished calculation.", "known_error": "In tests in HSE06 on a few centres, the largest coupling of the atom with the most spin changed by up to 7% in a cell twice as large (5 centres, in SiC, AlN, Si₃N₄ and HfO₂), by up to 3% with a higher cutoff and finer grids (9 centres), and by under 1% when relaxed further (10). In the first two of those tests, weaker couplings changed by up to 11% and 6%. All of those were at the Γ point. For five more centres in smaller cells of InGaZnO₄, In₂O₃ and ZnO, three of them at a mean-value point, the higher cutoff and finer grids changed none by over 4%. In narrower gaps the spin reaches further, and the errors are larger: for Se⁺ in Si, in PBEsol, 512 sites on a mesh changed the nearest Si's coupling by about 20%, and a weaker one by over a factor of two. Each PAW file was tested on a few small radicals or free ions, against all-electron X2C in PySCF in the same functional, with the coupling's operator by our own code. Each isotope below has VASP's error in a for the worst test with s-like spin, and for the worst with pure p or d spin, whose a comes from polarisation alone, where there was such a test. Those errors are percentages of the all-electron HSE06 value, and a positive one lies on the side away from zero. With p or d spin, much of r²SCAN's and PBEsol's difference from HSE06 in a is this error in the core's treatment, so b and the atoms' spins compare the functionals more fairly. The field gradients weren't tested in that way. Quadrupole couplings of B, Zn, Ga, Ge and In may be somewhat off. Searching 61 defects again, with three times the random moves, found a lower state at 7 of their 183 stable charges (4%).", "definitions": "Couplings are for H = S·A·I, with the state's whole spin S, and include the sign of the isotope's magnetic moment. The isotropic part a is the contact term. The axial part b is half of the dipolar principal value of largest size, so an axial tensor has a + 2b along its axis and a − b across it. At g = 2, 28.0 MHz splits a line by 1 mT. Vzz is the electric field gradient's principal value of largest size, and η is |Vxx − Vyy|/|Vzz|. In the methods other than HSE06, b and Vzz are from the principal values whose axes lie nearest to HSE06's. An atom's spin is the net spin, in electrons, of all the space that is nearer to it than to any other atom, so a vacancy's is shared among its neighbours. The parts by angular momentum are those within its PAW sphere, which misses much of a diffuse orbital and can take in some of a neighbour's. Places are in Å from the defect's middle. They and the axes are in the Cartesian frame of the primitive cell below. A small v is a vacancy.", "notes": ["The quadrupole coupling of Al may be somewhat too small, through its PAW file."], "structure_in_HSE06": {"in_words": "One C lies 0.35 Å from a 4-fold site of N, with 3 Al at 1.92 Å and 1 Ca at 2.25 Å. One Ca lies on a 4-fold site of Al, with 3 N at 2.19 to 2.20 Å and 1 C at 2.25 Å. Those two atoms are 2.25 Å apart.", "atoms_as_element_x_y_z_spin": ["C 0.00 0.00 1.12 0.71", "Ca 0.00 0.00 -1.12 0.09", "Al 1.64 0.95 1.41 0.01", "Al -1.64 0.95 1.41 0.01", "Al 0.00 -1.89 1.41 0.01", "N -1.80 1.05 -1.80 0.00", "N 1.80 1.05 -1.80 0.00", "N 0.00 -2.09 -1.80 0.00"]}, "spin_on_all_atoms_by_element": {"HSE06": {"Al": 0.05, "C": 0.71, "Ca": 0.09, "N": 0.15}, "DD-PBE0": {"Al": 0.05, "C": 0.71, "Ca": 0.09, "N": 0.15}, "r²SCAN": {"Al": 0.04, "C": 0.71, "Ca": 0.09, "N": 0.17}, "PBEsol": {"Al": 0.06, "C": 0.66, "Ca": 0.09, "N": 0.2}, "PBEsol on the mesh": {"Al": 0.06, "C": 0.66, "Ca": 0.09, "N": 0.2}}, "isotopes": {"¹³C": {"I": "1/2", "γ/2π_MHz/T": 10.708, "natural_abundance_percent": 1.07, "tests_on_radicals": {"with s-like spin": {"all_electron_a_in_HSE06_MHz": 288, "VASP's_error_percent": {"HSE06": 1, "r²SCAN": 9, "PBEsol": 5}}, "with pure p spin": {"all_electron_a_in_HSE06_MHz": 83.2, "VASP's_error_percent": {"HSE06": 5, "r²SCAN": 40, "PBEsol": 19}}, "VASP's_error_in_b_in_HSE06_percent": 3}}, "⁴³Ca": {"I": "7/2", "γ/2π_MHz/T": -2.869, "Q_barn": -0.0408, "natural_abundance_percent": 0.135, "tests_on_radicals": {"with s-like spin": {"all_electron_a_in_HSE06_MHz": -299, "VASP's_error_percent": {"HSE06": 2, "r²SCAN": 3, "PBEsol": 3}}, "VASP's_error_in_b_in_HSE06_percent": -3}}, "²⁷Al": {"I": "5/2", "γ/2π_MHz/T": 11.103, "Q_barn": 0.1466, "natural_abundance_percent": 100.0, "tests_on_radicals": {"with s-like spin": {"all_electron_a_in_HSE06_MHz": 640, "VASP's_error_percent": {"HSE06": -1, "r²SCAN": -5, "PBEsol": 0}}, "with pure p spin": {"all_electron_a_in_HSE06_MHz": -118, "VASP's_error_percent": {"HSE06": 4, "r²SCAN": 11, "PBEsol": -4}}, "VASP's_error_in_b_in_HSE06_percent": 0}}, "¹⁴N": {"I": "1", "γ/2π_MHz/T": 3.078, "Q_barn": 0.02044, "natural_abundance_percent": 99.632, "tests_on_radicals": {"with s-like spin": {"all_electron_a_in_HSE06_MHz": 127, "VASP's_error_percent": {"HSE06": 2, "r²SCAN": 13, "PBEsol": 5}}, "with pure p spin": {"all_electron_a_in_HSE06_MHz": 26.2, "VASP's_error_percent": {"HSE06": 6, "r²SCAN": 67, "PBEsol": 22}}, "VASP's_error_in_b_in_HSE06_percent": 3}}}, "about_the_shells": "No symmetry was imposed on the runs. The approximate point group has those of the crystal's operations that keep the nearby atoms within 0.07 Å (0.2 Å in a flexible network, if its bonds match), and the main spins and their couplings within 15%, in HSE06 or on a mesh if one was run. Spins and tensors are averaged over it, since the supercell and its k-point often have less symmetry than the defect. Where they split like nuclei by more than that, the group found is too low. A shell is the nuclei of one element that lie about as far from the defect's middle and whose principal values match within about 5% of the largest, by symmetry or by chance. Its values are their mean, and its place, neighbours and axis are those of one of them. Only the defect's own atoms, those with the most spin and the most strongly coupled are given, and none that lies nearly as close to the defect's image in the next cell. The values are for one frozen structure, whose spin can be gathered on fewer atoms than ESR finds. A real centre that hops or tunnels between like distortions shows their average, and one on another of the host's sites may differ.", "approximate_point_group": "C3v", "shells": [{"nucleus": "¹³C", "count": 1, "role": "the defect's own and the one with the most spin in HSE06", "place_Å": "0.00 0.00 1.12", "neighbours": "3 Al at 1.92 Å and 1 Ca at 2.25 Å", "spin_on_each_atom": {"HSE06": 0.71, "DD-PBE0": 0.709, "r²SCAN": 0.708, "PBEsol": 0.655, "PBEsol on the mesh": 0.656}, "spin_in_its_sphere_in_HSE06": {"s": 0.018, "p": 0.353}, "isotropic_a_MHz": {"HSE06": 41.5, "DD-PBE0": 40.4, "r²SCAN": 92.2, "PBEsol": 40.3, "PBEsol on the mesh": 40.1}, "core's_part_of_a_in_HSE06_MHz": -70.9, "axial_b_MHz": {"HSE06": 62.9, "DD-PBE0": 62.9, "r²SCAN": 64.1, "PBEsol": 57.8, "PBEsol on the mesh": 57.9}, "principal_values_in_HSE06_MHz": [167, -21.4, -21.4], "axis_of_b_in_HSE06": "0.00 0.00 1.00"}, {"nucleus": "⁴³Ca", "count": 1, "role": "the defect's own", "place_Å": "0.00 0.00 -1.12", "from_the_nearest_atom_with_the_most_spin_Å": 2.25, "neighbours": "3 N at 2.19 to 2.20 Å and 1 C at 2.25 Å", "spin_on_each_atom": {"HSE06": 0.085, "DD-PBE0": 0.085, "r²SCAN": 0.087, "PBEsol": 0.085, "PBEsol on the mesh": 0.085}, "spin_in_its_sphere_in_HSE06": {"s": 0.026, "p": 0.014, "d": 0.05}, "isotropic_a_MHz": {"HSE06": -62.0, "DD-PBE0": -61.6, "r²SCAN": -62.9, "PBEsol": -49.7, "PBEsol on the mesh": -50.3}, "axial_b_MHz": {"HSE06": -8.17, "DD-PBE0": -8.2, "r²SCAN": -8.03, "PBEsol": -8.25, "PBEsol on the mesh": -8.21}, "principal_values_in_HSE06_MHz": [-78.3, -53.8, -53.8], "axis_of_b_in_HSE06": "0.00 0.00 1.00", "quadrupole_coupling_eQVzz/h_MHz": {"HSE06": -4.0, "DD-PBE0": -4.01, "r²SCAN": -3.85, "PBEsol": -4.01, "PBEsol on the mesh": -4.01}, "η_in_HSE06": 0.0}, {"nucleus": "²⁷Al", "count": 3, "place_Å": "1.64 0.95 1.41", "from_the_nearest_atom_with_the_most_spin_Å": 1.92, "neighbours": "3 N at 1.89 to 1.90 Å and 1 C at 1.92 Å", "spin_on_each_atom": {"HSE06": 0.008, "DD-PBE0": 0.008, "r²SCAN": 0.005, "PBEsol": 0.009, "PBEsol on the mesh": 0.009}, "spin_in_its_sphere_in_HSE06": {"s": -0.004, "p": -0.004, "d": 0.006}, "isotropic_a_MHz": {"HSE06": -32.9, "DD-PBE0": -32.6, "r²SCAN": -35.8, "PBEsol": -27.4, "PBEsol on the mesh": -27.4}, "axial_b_MHz": {"HSE06": 1.16, "DD-PBE0": 1.17, "r²SCAN": 0.94, "PBEsol": 1.11, "PBEsol on the mesh": 1.11}, "principal_values_in_HSE06_MHz": [-34.4, -33.8, -30.6], "axis_of_b_in_HSE06": "0.76 0.44 -0.48", "quadrupole_coupling_eQVzz/h_MHz": {"HSE06": -6.02, "DD-PBE0": -6.03, "r²SCAN": -6.03, "PBEsol": -5.9, "PBEsol on the mesh": -5.86}, "η_in_HSE06": 0.42}, {"nucleus": "²⁷Al", "count": 1, "place_Å": "0.00 0.00 3.79", "from_the_nearest_atom_with_the_most_spin_Å": 2.67, "neighbours": "4 N at 1.90 to 1.93 Å", "spin_on_each_atom": {"HSE06": 0.012, "DD-PBE0": 0.012, "r²SCAN": 0.01, "PBEsol": 0.013, "PBEsol on the mesh": 0.013}, "spin_in_its_sphere_in_HSE06": {"s": -0.001, "p": -0.002, "d": 0.003}, "isotropic_a_MHz": {"HSE06": -12.5, "DD-PBE0": -12.2, "r²SCAN": -12.8, "PBEsol": -3.94, "PBEsol on the mesh": -3.67}, "axial_b_MHz": {"HSE06": 1.05, "DD-PBE0": 1.05, "r²SCAN": 0.91, "PBEsol": 1.11, "PBEsol on the mesh": 1.09}, "principal_values_in_HSE06_MHz": [-13.5, -13.5, -10.4], "axis_of_b_in_HSE06": "0.00 0.00 1.00", "quadrupole_coupling_eQVzz/h_MHz": {"HSE06": 4.13, "DD-PBE0": 4.12, "r²SCAN": 4.04, "PBEsol": 3.86, "PBEsol on the mesh": 3.84}, "η_in_HSE06": 0.0}, {"nucleus": "¹⁴N", "count": 3, "place_Å": "1.59 0.93 3.31", "from_the_nearest_atom_with_the_most_spin_Å": 2.86, "neighbours": "4 Al at 1.87 to 1.90 Å", "spin_on_each_atom": {"HSE06": 0.043, "DD-PBE0": 0.043, "r²SCAN": 0.045, "PBEsol": 0.051, "PBEsol on the mesh": 0.05}, "spin_in_its_sphere_in_HSE06": {"s": 0.003, "p": 0.029}, "isotropic_a_MHz": {"HSE06": 8.56, "DD-PBE0": 8.49, "r²SCAN": 9.64, "PBEsol": 7.33, "PBEsol on the mesh": 7.19}, "core's_part_of_a_in_HSE06_MHz": -2.1, "axial_b_MHz": {"HSE06": 2.34, "DD-PBE0": 2.35, "r²SCAN": 2.51, "PBEsol": 2.64, "PBEsol on the mesh": 2.63}, "principal_values_in_HSE06_MHz": [13.2, 6.25, 6.18], "axis_of_b_in_HSE06": "0.58 0.34 0.74", "quadrupole_coupling_eQVzz/h_MHz": {"HSE06": 0.22, "DD-PBE0": 0.22, "r²SCAN": 0.21, "PBEsol": 0.17, "PBEsol on the mesh": 0.17}, "η_in_HSE06": 0.88}, {"nucleus": "²⁷Al", "count": 6, "place_Å": "-1.56 2.71 3.87", "from_the_nearest_atom_with_the_most_spin_Å": 4.16, "neighbours": "4 N at 1.87 to 1.89 Å", "spin_on_each_atom": {"HSE06": 0.002, "DD-PBE0": 0.002, "r²SCAN": 0.003, "PBEsol": 0.003, "PBEsol on the mesh": 0.003}, "spin_in_its_sphere_in_HSE06": {"p": 0.001, "d": 0.001}, "isotropic_a_MHz": {"HSE06": 1.0, "DD-PBE0": 1.06, "r²SCAN": 1.21, "PBEsol": 1.48, "PBEsol on the mesh": 1.41}, "axial_b_MHz": {"HSE06": 0.47, "DD-PBE0": 0.48, "r²SCAN": 0.51, "PBEsol": 0.58, "PBEsol on the mesh": 0.58}, "principal_values_in_HSE06_MHz": [1.95, 0.75, 0.32], "axis_of_b_in_HSE06": "0.21 0.96 0.20", "quadrupole_coupling_eQVzz/h_MHz": {"HSE06": 1.45, "DD-PBE0": 1.45, "r²SCAN": 1.43, "PBEsol": 1.39, "PBEsol on the mesh": 1.36}, "η_in_HSE06": 0.97}, {"nucleus": "¹⁴N", "count": 3, "place_Å": "-1.80 1.05 -1.80", "from_the_nearest_atom_with_the_most_spin_Å": 3.59, "neighbours": "3 Al at 1.82 to 1.84 Å and 1 Ca at 2.19 Å", "spin_on_each_atom": {"HSE06": 0.004, "DD-PBE0": 0.004, "r²SCAN": 0.004, "PBEsol": 0.006, "PBEsol on the mesh": 0.006}, "spin_in_its_sphere_in_HSE06": {"p": 0.002}, "isotropic_a_MHz": {"HSE06": 0.45, "DD-PBE0": 0.44, "r²SCAN": 0.43, "PBEsol": 0.41, "PBEsol on the mesh": 0.4}, "core's_part_of_a_in_HSE06_MHz": -0.18, "axial_b_MHz": {"HSE06": 0.31, "DD-PBE0": 0.31, "r²SCAN": 0.31, "PBEsol": 0.39, "PBEsol on the mesh": 0.38}, "principal_values_in_HSE06_MHz": [1.06, 0.15, 0.13], "axis_of_b_in_HSE06": "0.74 -0.43 0.51", "quadrupole_coupling_eQVzz/h_MHz": {"HSE06": -1.19, "DD-PBE0": -1.19, "r²SCAN": -1.17, "PBEsol": -1.07, "PBEsol on the mesh": -1.08}, "η_in_HSE06": 0.1}], "agreement_between_methods": {"about": "Each is against HSE06. The overlap is 1 − Σ|s − s′|/Σ(|s| + |s′|) over all atoms, and is 1 where their spins are the same. The counts and the mean are over the shells above that have a principal value of 5 MHz or more in HSE06, and the mean is of the changes' sizes, in the principal value whose axis lies nearest to that of HSE06's largest. DD-PBE0 has nearly HSE06's share of exact exchange in this host, so their agreement is little test.", "DD-PBE0": {"overlap_of_the_atoms'_spins": 1.0, "shells_with_the_same_sign_of_a": "5 of 5", "same_strongest_shell": true, "mean_change_in_the_largest_principal_value_percent": 1}, "r²SCAN": {"overlap_of_the_atoms'_spins": 0.98, "shells_with_the_same_sign_of_a": "5 of 5", "same_strongest_shell": true, "mean_change_in_the_largest_principal_value_percent": 11}, "PBEsol": {"overlap_of_the_atoms'_spins": 0.95, "shells_with_the_same_sign_of_a": "5 of 5", "same_strongest_shell": true, "mean_change_in_the_largest_principal_value_percent": 21}}, "host_crystal": {"space_group": "P6_3mc", "primitive_cell_Å": ["3.1071 0.0000 0.0000", "-1.5536 2.6908 0.0000", "0.0000 0.0000 4.9789"], "supercell_matrix": [[-4, 0, 0], [1, -2, 2], [2, 5, 0]], "nearest_image_Å": 12.4}, "run_times": ["a rough start in PBEsol or PBEsol+U, an HSE06 relaxation, and the couplings in HSE06 and then in the three other methods, and in PBEsol on a mesh, in VASP (160 atoms): 1,565 s on 16 vCPUs (Intel Xeon)."]}